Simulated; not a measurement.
{"formula": "BaTiO3", "space_group": "C2/c", "property": "Bader charges", "method": {"name": "r²SCAN, with Bader's analysis of the density", "program": "our DFT code", "known_error": "In our tests on over 100 crystals, our DFT code's and VASP's mean charges of an element differed by 0.01 e in the median, and by about 0.3 e at most, in perchlorates, where our DFT code's match a calculation with all the electrons."}, "notes": ["Sites are numbered by element in the order of the structure's list, and are given only where an element's atoms differ by 0.05 e or more.", "A Bader charge is not an oxidation state: in a salt it's usually smaller, and in an alloy it also counts how the atoms share the space.", "Our own script averages the atoms' charges, and gives any maximum of the density on a bond between two like atoms of a non-metal or metalloid to those atoms.", "The remaining notes are on the crystal's structure and ground state.", "The crystal lies 136 meV per atom above another structure of this formula, a measured one (COD 9016624) in space group R3m.", "In a wide-gap oxide of Ti, V, Nb, Ta, Mo or W, the gap in r²SCAN is typically 0 to 15% below the measured edge of absorption, by our tests."], "values": {"mean_charges_e": {"Ba": 1.59, "Ti": 2.26, "O": -1.28}, "charges_of_unlike_sites_e": {"Ti1": 2.33, "Ti2": 2.19}, "mean_basin_volumes_Å3": {"Ba": 24.2, "Ti": 7.8, "O": 15.6}}, "structure": {"cell": {"a": 10.961, "b": 11.136, "c": 5.172, "beta": 91}, "sites": [["Ba", "8f", 0.2194, 0.115, 0.3095], ["Ti", "4e", 0, 0.4298, 0.25], ["Ti", "4e", 0, 0.7903, 0.25], ["O", "8f", 0.0644, 0.2905, 0.4689], ["O", "8f", 0.1084, 0.4695, 0.9721], ["O", "8f", 0.1294, 0.117, 0.8328]], "relaxed_in": "r²SCAN", "starting_structure": "a calculated one from the Alexandria database"}, "ground_state": {"method": "r²SCAN", "program": "our DFT code", "energy_above_hull_meV_per_atom": 136, "magnetic_order": "none"}, "run_times": {"this_property": ["Our DFT code, r²SCAN single point with Bader charges (20 atoms, 128 k-points): 22 s on 16 vCPUs (Intel Xeon)."]}}